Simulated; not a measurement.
{"formula": "Sc2O3", "space_group": "Ia-3", "property": "the band gap in LAK, TASK, mTASK or HLE17, semilocal stand-ins for a hybrid", "method": {"name": "a meta-GGA made for gaps, starting from the crystal as relaxed in r²SCAN", "program": "VASP 6.6.1", "settings": {"functional": "LAK"}, "run_in": "LAK", "in_general": "Each meta-GGA is self-consistent on the ground state's structure and magnetic order, without spin–orbit coupling. In our tests against measured gaps, mean errors for s–p semiconductors and wide-gap insulators were: TASK +0.1 and −0.5 eV, mTASK +0.4 and +0.5, LAK −0.2 and −2.4, HLE17 −0.3 and −1.7, and r²SCAN −0.6 and −2.5. All were low for oxides with empty d shells, and TASK averaged −0.7 in oxides and fluorides. VASP gives the levels, and our own scripts find the band edges. Any check in GPAW calls Libxc through a wrapper of our own for LAK and HLE17, and makes some of its PAW files afresh."}, "values": {"band_gap_in_LAK_in_eV": 4.61, "excess_of_the_least_direct_gap_over_the_band_gap_in_LAK_in_eV": 0}, "structure": {"cell": {"a": 9.836}, "sites": [["Sc", "8a", 0, 0, 0], ["Sc", "24d", 0.2859, 0, 0.25], ["O", "48e", 0.0955, 0.1415, 0.6311]], "relaxed_in": "r²SCAN", "starting_structure": "a measured one from the Crystallography Open Database"}, "notes_on_the_results": {"notes": ["Band gap in LAK, by VASP, on the structure that r²SCAN gave: 4.61 eV, direct, at Γ.", "Band gap in r²SCAN itself, by our DFT code in the ground state: 4.44 eV, direct, at Γ."]}, "run_times": {"this_calculation": ["VASP, LAK ground state and band-edge search (40 atoms, 3×3×3 k-mesh): 24 min on 16 vCPUs (AMD EPYC)."]}}